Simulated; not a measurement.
{"formula": "MgPd5Au2", "space_group": "Pbam", "property": "optical response and colour of a metal", "method": {"name": "r²SCAN", "program": "dft", "known_error": "In our tests on 21 metals, its reflectance near 633 nm missed the measured one by 4 percentage points in the median, but by 19 to 28 in copper, TiN and AuAl₂, and in an earlier test by 38 in VN."}, "notes": ["The spectrum is that of independent particles, without local fields or spin–orbit coupling. The free electrons' damping isn't calculated, but taken as 0.1 eV. The transitions between bands are smeared by 0.1 eV, and their lifetimes, which would smooth peaks and dips, are left out.", "A reflectance is a flat surface's at normal incidence, and the colour is that of its mirror reflection in daylight. They and ε are means over polarisations. The film is free-standing and has that mean ε, and the sunlight is AM1.5G. The sphere is far smaller than the wavelength, and a value for a range is a mean over photon energy.", "r²SCAN puts the filled d bands of Au too high, so any transitions from them begin too low, in a true metal by some tenths of an eV.", "The lowest plasmon is taken as the first energy at which ε₁ rises through zero with an ε₂ under 2, or under 5 if that zero is sharp."], "structure": {"cell": {"a": 5.59, "b": 11.194, "c": 4}, "sites": [["Mg", "2a", 0, 0, 0], ["Pd", "2c", 0, 0.5, 0], ["Pd", "4g", 0.0067, 0.2487, 0], ["Pd", "4h", 0.2433, 0.8766, 0.5], ["Au", "4h", 0.2444, 0.6256, 0.5]], "relaxed_in": "r²SCAN", "starting_structure": "a calculated one from the Open Quantum Materials Database"}, "values": {"unscreened_plasma_energy_of_free_electrons_eV": 4.29, "least_unscreened_plasma_energy_over_polarisations_eV": 4.12, "polarisation_of_plasmon_and_onset": "along a", "lowest_plasmon_eV": null, "interband_onset_eV": null, "reflectance_percent": {"450 nm": 54, "550 nm": 59, "633 nm": 62, "650 nm": 63}, "permittivity_at_633_nm": {"ε1": -8.1, "ε2": 18}, "interband_ε2": {"0.5 eV": 77, "0.75 eV": 62, "1 eV": 39, "1.25 eV": 30, "1.5 eV": 23, "2 eV": 17, "3 eV": 11, "5 eV": 4.9}, "plasmonic_quality_−ε1/ε2_at_633_nm": 0.45, "colour_CIELAB": {"L*": 82, "a*": 1, "b*": 5, "C*": 5}, "sunlight_absorbed_by_an_opaque_piece_percent": 34, "daylight_through_a_10_nm_film_percent": 27, "width_of_hyperbolic_range_eV": 0.0, "absorption_of_a_small_sphere_in_water_um2_per_um3": {"400 to 700 nm": 19, "700 to 1350 nm": 4.6}, "mean_interband_ε2_from_800_to_2500_nm": 44}, "ground_state": {"method": "r²SCAN", "program": "dft", "energy_above_hull_meV_per_atom": 0, "magnetic_order": "none"}, "notes_on_the_results": {"notes": ["The free electrons' plasma energy is 4.29 eV (4.6 along a, 4.1 along b and 4.1 along c). The plasmon is given for light polarised along a, where the crystal conducts best. That polarisation's ε₁ first rises through zero at 7.30 eV, but with an ε₂ of 2.7 that is too damped to count as a plasmon. With such a loss a zero counts only if its width is under a fifth of its energy, and this one's width is 4.21 eV. That polarisation has no plasmon up to 24 eV.", "For light polarised along a, the ε₂ of the transitions between bands is already over 1 at 0.3 eV, the lowest energy that is looked at, so no onset is given.", "At 633 nm, depending on the polarisation, it reflects 61% along a, 62% along b and 64% along c, a contrast of 3 points.", "The absorption of a small sphere of it in water has no strong, clear peak between 0.5 and 5 eV, but rises to 96 μm² per μm³ by 5 eV. The sphere's plasmon needs ε₁ near −3.5 and a small ε₂.", "From 6.86 eV to 7.30 eV, ε₁ is negative for one polarisation and positive for another. But to count as hyperbolic it has to be larger in size than ε₂ in both, and no such range is 0.05 eV wide. Within that stretch it comes nearest at 7.06 eV, where ε is −0.14 + 2.9i along a, −0.05 + 2.8i along b and 0.14 + 2.9i along c."]}, "run_times": {"this_property": ["r²SCAN single point with independent-particle optics (16 atoms, 240 k-points, 120-point k-mesh for the optics, 266 bands, k·p interpolation between the k-points): 5.7 min on 4 vCPUs (AMD EPYC)."]}}